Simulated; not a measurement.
{"formula": "Pd(NO3)2", "space_group": "P2_1/c", "property": "point defect", "of": {"defect": "interstitial Cu"}, "method": {"name": "r²SCAN+rVV10 supercell at one k-point, searched from several starting structures in PBEsol, corrected for its size, and set against HSE06's band edges", "program": "VASP 6.6.1, with our DFT code for the band edges and the permittivity, and pydefect 0.10.1 for the correction", "known_error": "Twenty-nine levels of Ti to Cu, nearly all in tetrahedral semiconductors, were 0.2 eV from measured ones on average, but both in gaps of over 3.5 eV were 0.8 too high; formation energies were 0.5 eV off for Schottky and Frenkel pairs, nearly all in halides, and a like calculation of neutral oxygen vacancies was 0.8 eV off."}, "notes": ["Charges from +3 to −1 were calculated, in a supercell of 72 atoms whose images lie 10.1 Å apart. There, at one mean-value k-point, away from Γ, VASP relaxed nine defect structures with PBEsol, and then, with r²SCAN+rVV10, the best at each charge that the defect held. A relaxation stops, often at its first step in the second functional, once it is predicted to gain under 4 meV more in the first or 8 meV in the second, and that gain is counted. One that runs out of steps may have up to 50 meV left. The size correction (after Kumagai and Oba) uses a static permittivity of 3.7 to 6.5 by axis.", "Each charge's spin was chosen at a k-point that splits degenerate levels, and in PBEsol unless another came close there, so a higher one may be the true one. Only its likeliest places were calculated, so a lower one may have been missed. Only the nearest neighbours are listed, so longer bonds may be left out.", "The remaining notes are on the crystal's structure and ground state.", "In our tests on compounds of Rh, Ir, Pd, Pt or Au with oxygen or a halogen, the gap in r²SCAN+rVV10 was typically 30 to 50% narrower than HSE06's, which may itself be too wide."], "caution": "Some of these results are doubtful; see the notes after them.", "values": {"stable_charges": null, "transition_levels": null, "formation_energy_with_fermi_level_at_valence_band_top_eV": null, "formation_energy_with_fermi_level_in_mid_gap_eV": null}, "structure": {"cell": {"a": 4.61, "b": 5.93, "c": 8.138, "beta": 108.53}, "sites": [["Pd", "2a", 0, 0, 0], ["N", "4e", 0.2939, 0.1848, 0.328], ["O", "4e", 0.031, 0.1935, 0.2099], ["O", "4e", 0.3315, 0.1919, 0.9614], ["O", "4e", 0.5015, 0.0684, 0.3171]], "relaxed_in": "r²SCAN+rVV10", "starting_structure": "a calculated one from the Materials Project"}, "ground_state": {"method": "r²SCAN+rVV10", "program": "our DFT code", "energy_above_hull_meV_per_atom": 0, "magnetic_order": "none"}, "notes_on_the_results": {"notes": ["The band edges are HSE06's, by our DFT code, 3.5 eV apart. Aligned by the mean electrostatic potential, HSE06's valence-band top lies 0.97 eV below r²SCAN+rVV10's, and its conduction-band bottom 0.77 eV above r²SCAN+rVV10's, whose gap is 1.79 eV with the supercell's settings. Unless it is said below, a deep level stays put while those edges move, so its depth changes by that edge's shift.", "The defect's levels aren't settled, since at a charge of −1 a run didn't finish or didn't settle.", "The study goes on without counting those runs of the defect, so none of the numbers below is settled. That leaves no calculated state at a charge of −1, though one there may be stable. It may lie far lower, so any formation energy below may be far too high, and any charge beyond those that were calculated is a guess. As the Fermi level rises through the gap, the defect's charge goes from +1 to 0. (+1/0) lies 1.81 eV above the valence-band top and 1.73 eV below the conduction-band bottom.", "At a charge of +1, it has 2 O at 1.92 Å. At a charge of 0, with one unpaired electron and 75% of the atoms' spin on one Pd, it has 2 O at 1.92 to 1.96 Å.", "Formation energy, not settled: 3.83 eV with the Fermi level in mid-gap (2.06 eV at the valence-band top and 3.86 eV at the conduction-band bottom), with a chemical potential, counted from the element at 0 K, of −2.04 eV for Cu, in equilibrium with solid PdO₂ (structure by analogy) and solid Cu(NO₃)₂ from the Materials Project. By these energies the crystal can't form from N₂ and O₂ at 1000 K and 1 bar (−1.03 eV for N and −1.10 eV for O), so the growth that needs the least of those gases is taken, whether or not it is the best.", "At a charge of 0 the defect can capture a hole from the valence-band top, which frees 1.81 eV. Its luminescence isn't settled, since its levels aren't, so these numbers are only for information. The atoms then move, by 3.7 amu^½ Å in mass-weighted distance, and give 0.78 eV to phonons, so the emission peaks at 1.02 eV. Of that relaxation, 0.10 eV is the correction for the cell's size, mostly for the ions' polarisation beyond it. The motion and its forces are only those within the cell. By the forces that set off that motion, the phonons' mean energy is 66 meV, and so the Huang–Rhys factor is 12. That makes the band 0.54 eV wide at half its height in the cold, and 0.58 eV at 300 K. The two states' parabolas cross 0.33 eV up, which is the classical barrier to capture without light. Any error in HSE06's gap passes into these energies.", "At a charge of −1 at least one starting structure didn't settle, or rearranged the whole cell, and is left out. Where Cu has a partly filled d or f shell, its levels are less sure, since r²SCAN misplaces such a shell."]}, "run_times": {"this_property": ["Our DFT code, r²SCAN single point (18 atoms, 54 k-points): 7 s on 4 vCPUs (AMD EPYC).", "Our DFT code, r²SCAN single point (18 atoms, 200 k-points): 8 s on 16 vCPUs (AMD EPYC).", "Our DFT code, r²SCAN single point with band energies (18 atoms, 54 k-points, bands at 101 k-points): 7 s on 16 vCPUs (AMD EPYC).", "Our DFT code, r²SCAN single point with band energies, 2 runs (18 atoms): 6 s (54 k-points, bands at 11 k-points) and 11 s (96 k-points, bands at 4 k-points) on 4 vCPUs (AMD EPYC).", "Our DFT code, HSE06 single point with band energies (18 atoms, 54 k-points, bands at 1 k-point): 55 s on 16 vCPUs (AMD EPYC).", "Our DFT code, r²SCAN DFPT Γ-point phonons, permittivity and Born charges with their ground state (18 atoms, 72 k-points, further k-points of its own for the field's response): 49 s on 16 vCPUs (AMD EPYC).", "pydefect, finite-size charge corrections, 10 runs: 2 to 3 s each on 4 vCPUs (AMD EPYC), summing to 22 s.", "Its runs, timed or not, include those on the perfect crystal, and any on an element, but not those behind its hull of competing phases."]}}